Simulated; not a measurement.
{"formula": "LaY2ScS6", "space_group": "R3", "property": "effective masses", "method": {"name": "r²SCAN+rVV10 without spin–orbit coupling or phonons, as the bare bands' conductivity masses, averaged over each edge's carriers at 300 K", "program": "The DFT code and BoltzTraP2 26.3.1", "known_error": "In our tests against HSE06 with spin–orbit coupling, r²SCAN's mean masses were 8% off for the electrons of 12 semiconductors and 13% off for the holes of nine, which were mostly too light."}, "notes": ["A carrier's mass is the harmonic mean over directions.", "The distance to the next band is the least at one k-point, among the states within 0.1 eV of the edge.", "Coordinates of k are in the reciprocal axes of the conventional cell.", "The remaining notes are on the crystal's structure and ground state.", "The gap in r²SCAN+rVV10 is typically 20 to 30% too narrow, by our tests."], "values": {"electron_mass_mₑ": 1.7, "electron_masses_by_direction_mₑ": {"in the ab plane": 1.4, "along c": 3.6}, "electron_density_of_states_mass_mₑ": 5.3, "effective_density_of_conduction_states_at_300_K_per_cm3": 3e+20, "conduction_bottom_at": "near k = (0.59, −0.24, 0.2)", "distance_to_the_next_conduction_band_eV": 0.06, "hole_mass_mₑ": 1.9, "hole_masses_by_direction_mₑ": {"in the ab plane": 2.5, "along c": 1.3}, "hole_density_of_states_mass_mₑ": 2.0, "effective_density_of_valence_states_at_300_K_per_cm3": 6.9e+19, "valence_top_at": "Γ", "distance_to_the_next_valence_band_eV": 0.04}, "structure": {"cell": {"a": 6.886, "c": 18.287}, "sites": [["La", "3a", 0, 0, 0], ["Y", "3a", 0, 0, 0.2064], ["Y", "3a", 0, 0, 0.7155], ["Sc", "3a", 0, 0, 0.5141], ["S", "9b", 0.0107, 0.362, 0.7784], ["S", "9b", 0.0606, 0.6923, 0.2758]], "relaxed_in": "r²SCAN+rVV10", "starting_structure": "a calculated one from the Alexandria database"}, "ground_state": {"method": "r²SCAN+rVV10", "program": "dft", "energy_above_hull_meV_per_atom": 95, "magnetic_order": "none"}, "run_times": {"this_property": ["r²SCAN+rVV10 single point with band energies, 3 runs (10 atoms, 50 k-points): from 8 s (bands at 1 k-point) to 15 s (bands at 40 k-points) on 4 vCPUs (AMD EPYC), summing to 34 s.", "r²SCAN+rVV10 single point with band energies, 4 runs (10 atoms, 50 k-points): from 15 s (bands at 282 k-points) to 25 s (bands at 320 k-points) on 16 vCPUs (AMD EPYC), summing to 80 s.", "BoltzTraP2, band interpolation and Boltzmann transport (10 atoms, 5 bands, 556 irreducible k-points): 24 s on 4 vCPUs (AMD EPYC).", "Together these used 25 vCPU-minutes."]}}